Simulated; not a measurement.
{"material": "amorphous SiO₂/largely crystalline HfO₂ with an oxide layer of 50% In and 50% Sr", "family": "dipole layers between amorphous silica and largely crystalline hafnia", "design": {"dopant": "Sr", "codopant": "In", "share": 50}, "added_cations_1e14_per_cm2": {"In": 3.63, "Sr": 3.63}, "method": "Learned potentials made this structure. NEP89 quenched the two films, and PET-MAD relaxed them, and then, with every mass set to 25 u, melted the middle of the stack at 5000 K, held it at 3200 K for 4.5 ps, cooled it to 1400 K in 9 ps and then to 100 K, and relaxed it. r²SCAN at 500 eV (PAW, Γ point, dipole correction) then relaxed it for up to 12 steps, towards 0.12 eV/Å. Atoms tagged 0 stayed where the potentials put them, and those tagged 2 moved as one body. The undoped stacks' and crystalline oxides' values were calculated beforehand in the DFT code, with the same PAW files. A threshold shift is the vacuum step of a blank, which is the same stack with a layer of HfO₂, less this stack's.", "check_against_measurements": "This method missed its check: for six elements, differences between mean shifts were 0.32 V off, where 0.25 was allowed and predicting no change gives 0.44. That supports a large change's direction, and not its size. The other quantities are unchecked. No measured shift was compared for In. Measured with Sr alone, in other stacks: the most negative of five caps of unknown dose (Kirsch et al., Applied Physics Letters, 2008), whose shifts were 0.25 to 0.6 V in size (Sivasubramani et al., VLSI Symposium 2007).", "limits": "There is no silicon channel, gate metal or fixed charge, and the layer was put at the interface by hand. The potentials have no explicit long-range electrostatics. PET-MAD's energies favour large dipoles more than r²SCAN's do, so it probably exaggerates differences between layers. The slab's free faces can set its gap. The melt's height is fixed by an assumed volume for each oxide, which the added thickness mostly repeats.", "note": "This is one small glass. Its step scatters from glass to glass by 0.6 to 1.2 V, depending on the layer, so only the mean of many is a prediction. A state's shares are as the DFT code divides it among the atoms, and another division would give other shares.", "zero_of_the_shifts": "The blank only adds HfO₂ to HfO₂, which should shift nothing, yet its vacuum step lies 0.26 ± 0.05 V from that of the stack with no layer, for an unknown cause. So the zero of these shifts is unsure by about that much, and those from the blank were mostly more negative than the measured ones.", "threshold_shift_of_all_cells_V": {"mean": -0.814, "standard_error": 0.07, "cells": 127, "mean_from_the_stack_with_no_layer": -0.549}, "r2SCAN": {"vacuum_step_hafnia_less_silica_eV": -1.013, "slab_gap_eV": 3.431, "highest_filled_state_shares": {"O": 0.93, "Si": 0.03, "Hf": 0.02, "Sr": 0.01, "In": 0.0}, "lowest_empty_state_shares": {"O": 0.58, "Si": 0.02, "Hf": 0.11, "Sr": 0.05, "In": 0.24}, "threshold_shift_V": -0.507, "largest_force_left_eV_per_angstrom": 0.508, "dopants": {"In": {"effective_coordination_number": 4.58, "oxygen_bond_angstrom": 2.115, "share_of_its_oxygens_on_Si": 0.12, "share_of_its_oxygens_on_Hf": 0.82}, "Sr": {"effective_coordination_number": 5.44, "oxygen_bond_angstrom": 2.513, "share_of_its_oxygens_on_Si": 0.22, "share_of_its_oxygens_on_Hf": 0.72}}, "Si_O_Si_bridges": 46, "oxygens_on_one_Si": 4, "O_O_bonds": 0}, "structure_from_the_learned_potentials": {"cell_angstrom": [10.5, 10.5, 29.0], "elements": "O Si O Si O O O Si O O Si Si O O Si Si O Si O Si O O O O O O Si O O Si Si O Si O O O O O O O O O Si O Si Si Si Si O O O O O O O O Si Si O O O O Si Si O O Si O O O O Si O O Hf O Hf O O O O O O O Hf Hf O Hf O O O O O O O O O O O Hf O Hf O O O Hf Hf O Hf O Hf O O O O Hf O O O O O Hf Hf Hf O Hf O Hf O O O O O Hf Hf O Hf Hf Hf O Hf O Hf O O O Sr Sr In O O In O Sr In In O O O O O Sr", "tags": "100110101110011100010110001110011100100000011001011110001000101100111110121121111111111222122111222222212111222122212121222111112221211222211122111111111111111111", "positions_angstrom": [[2.87, 10.271, 12.94], [8.084, 5.656, 6.543], [2.458, 1.23, 7.739], [1.868, 0.719, 12.146], [4.328, 6.127, 9.854], [4.621, 7.228, 5.448], [2.408, 3.092, 9.801], [8.967, 0.831, 7.127], [3.952, 7.012, 12.205], [5.689, 8.147, 10.346], [2.867, 3.44, 11.314], [7.81, 8.662, 6.744], [7.625, 8.585, 8.377], [8.452, 6.764, 10.53], [2.384, 6.486, 12.079], [6.568, 9.161, 9.486], [8.011, 5.58, 8.171], [2.859, 3.557, 5.71], [8.404, 7.239, 6.216], [8.028, 6.492, 12.096], [5.014, 1.647, 7.185], [1.404, 5.137, 19.98], [9.526, 2.411, 11.786], [6.356, 9.006, 6.112], [0.539, 3.223, 7.907], [4.599, 8.04, 7.911], [5.788, 2.533, 11.134], [9.264, 4.322, 10.05], [6.386, 6.195, 11.925], [5.016, 5.669, 5.862], [3.93, 6.607, 8.337], [5.796, 1.174, 12.022], [1.238, 7.376, 9.211], [2.344, 4.872, 11.802], [9.648, 1.973, 6.178], [4.716, 5.544, 7.44], [1.539, 0.488, 10.531], [10.43, 6.488, 8.895], [6.643, 5.344, 5.778], [5.637, 10.237, 8.701], [2.336, 6.854, 8.095], [2.965, 3.714, 7.321], [6.07, 1.26, 8.332], [7.125, 3.345, 11.427], [5.144, 6.841, 11.103], [10.417, 3.417, 6.388], [4.815, 8.59, 6.382], [9.548, 0.81, 12.07], [9.85, 0.458, 8.421], [9.729, 10.273, 10.844], [8.22, 0.411, 12.908], [2.267, 2.288, 12.294], [1.7, 7.188, 10.758], [3.967, 4.629, 5.115], [7.546, 1.38, 7.685], [0.984, 8.976, 8.987], [6.829, 10.4, 12.155], [3.644, 0.997, 6.597], [3.87, 9.921, 6.167], [9.304, 4.615, 6.158], [4.48, 3.405, 11.464], [1.226, 3.705, 5.406], [9.05, 5.803, 9.393], [8.673, 3.76, 11.448], [8.76, 9.914, 6.339], [3.258, 1.998, 5.35], [0.301, 10.313, 9.614], [7.277, 10.04, 10.646], [5.824, 2.241, 9.557], [8.687, 4.994, 12.508], [0.392, 0.557, 12.992], [2.073, 2.758, 8.273], [1.391, 2.205, 20.095], [3.146, 9.139, 22.063], [8.425, 3.832, 18.669], [8.144, 0.083, 19.676], [1.394, 8.024, 22.349], [9.982, 7.723, 18.081], [1.228, 7.292, 16.228], [4.124, 9.074, 15.921], [5.281, 4.836, 16.008], [8.368, 5.262, 20.068], [3.204, 2.528, 18.152], [8.387, 10.373, 16.731], [3.289, 1.259, 19.791], [3.109, 6.386, 19.658], [2.876, 10.249, 18.484], [10.145, 0.111, 23.452], [8.393, 4.209, 23.878], [4.892, 4.208, 23.885], [1.39, 7.705, 20.099], [8.396, 1.403, 23.827], [1.396, 9.463, 23.876], [4.879, 7.777, 20.187], [10.01, 2.447, 18.272], [5.043, 5.379, 19.509], [10.144, 9.139, 22.062], [8.393, 9.461, 23.878], [4.894, 6.652, 23.828], [3.146, 5.359, 23.454], [10.141, 1.362, 21.867], [3.146, 0.108, 23.454], [1.391, 6.653, 23.821], [8.33, 2.519, 20.249], [1.39, 1.404, 23.824], [9.968, 1.154, 19.799], [10.193, 6.47, 19.752], [4.872, 10.435, 20.154], [6.644, 0.109, 23.454], [3.147, 3.889, 22.063], [8.392, 2.773, 22.352], [5.758, 0.331, 17.944], [6.64, 3.89, 22.064], [3.146, 1.362, 21.872], [4.895, 9.46, 23.881], [1.435, 3.75, 18.425], [6.639, 6.613, 21.872], [3.229, 7.744, 18.123], [6.642, 9.14, 22.062], [7.307, 5.348, 17.784], [10.144, 6.611, 21.868], [8.393, 8.024, 22.352], [6.643, 5.358, 23.456], [1.339, 8.809, 17.703], [6.615, 2.77, 18.259], [8.518, 9.118, 18.341], [2.906, 5.127, 17.969], [4.748, 9.116, 18.55], [1.397, 4.211, 23.878], [3.145, 6.612, 21.87], [4.898, 1.403, 23.83], [4.848, 2.526, 20.245], [8.396, 6.65, 23.822], [7.288, 4.84, 15.878], [6.71, 6.555, 19.675], [10.145, 3.887, 22.062], [4.894, 8.022, 22.353], [1.396, 2.773, 22.35], [10.145, 5.359, 23.451], [0.017, 10.065, 18.813], [6.439, 1.269, 19.723], [8.461, 7.816, 20.189], [4.893, 2.772, 22.354], [6.643, 1.364, 21.87], [1.728, 6.838, 13.484], [8.852, 5.901, 15.382], [10.119, 1.552, 15.921], [3.157, 0.933, 16.296], [4.806, 4.029, 17.942], [8.554, 7.617, 13.04], [10.142, 5.006, 18.203], [6.796, 1.197, 16.334], [1.066, 3.663, 16.369], [10.491, 8.338, 14.174], [4.583, 9.939, 14.097], [0.17, 5.549, 16.183], [6.648, 8.131, 18.285], [1.087, 10.083, 16.229], [5.229, 1.217, 15.068], [8.019, 3.015, 16.037], [6.095, 9.265, 12.982], [3.494, 6.726, 15.628]]}, "structure_after_r2SCAN": {"cell_angstrom": [10.5, 10.5, 29.0], "elements": "O Si O Si O O O Si O O Si Si O O Si Si O Si O Si O O O O O O Si O O Si Si O Si O O O O O O O O O Si O Si Si Si Si O O O O O O O O Si Si O O O O Si Si O O Si O O O O Si O O Hf O Hf O O O O O O O Hf Hf O Hf O O O O O O O O O O O Hf O Hf O O O Hf Hf O Hf O Hf O O O O Hf O O O O O Hf Hf Hf O Hf O Hf O O O O O Hf Hf O Hf Hf Hf O Hf O Hf O O O Sr Sr In O O In O Sr In In O O O O O Sr", "tags": "100110101110011100010110001110011100100000011001011110001000101100111110121121111111111222122111222222212111222122212121222111112221211222211122111111111111111111", "positions_angstrom": [[2.571, 9.99, 12.553], [8.084, 5.656, 6.543], [2.458, 1.23, 7.739], [1.786, 0.72, 11.968], [4.298, 6.106, 9.846], [4.621, 7.228, 5.448], [2.451, 3.124, 9.779], [8.967, 0.831, 7.127], [3.91, 7.04, 12.177], [5.676, 8.122, 10.333], [2.895, 3.436, 11.298], [7.81, 8.662, 6.744], [7.625, 8.585, 8.377], [8.408, 6.718, 10.553], [2.356, 6.476, 11.999], [6.556, 9.153, 9.494], [8.011, 5.58, 8.171], [2.859, 3.557, 5.71], [8.404, 7.239, 6.216], [7.938, 6.411, 12.12], [5.014, 1.647, 7.185], [-0.231, 5.104, 19.345], [9.392, 2.336, 11.635], [6.356, 9.006, 6.112], [0.539, 3.223, 7.907], [4.599, 8.04, 7.911], [5.81, 2.588, 11.121], [9.31, 4.326, 10.012], [6.317, 6.113, 11.883], [5.016, 5.669, 5.862], [3.93, 6.607, 8.337], [5.89, 1.288, 12.072], [1.232, 7.377, 9.171], [2.35, 4.855, 11.793], [9.648, 1.973, 6.178], [4.716, 5.544, 7.44], [1.416, 0.645, 10.363], [10.43, 6.488, 8.895], [6.643, 5.344, 5.778], [5.637, 10.237, 8.701], [2.336, 6.854, 8.095], [2.965, 3.714, 7.321], [6.07, 1.26, 8.332], [7.1, 3.488, 11.349], [5.111, 6.824, 11.084], [10.417, 3.417, 6.388], [4.815, 8.59, 6.382], [9.481, 0.77, 11.983], [9.85, 0.458, 8.421], [9.722, 10.131, 10.843], [8.208, 0.321, 12.908], [2.321, 2.221, 12.21], [1.718, 7.181, 10.684], [3.967, 4.629, 5.115], [7.546, 1.38, 7.685], [0.984, 8.976, 8.987], [6.72, 10.385, 12.213], [3.644, 0.997, 6.597], [3.87, 9.921, 6.167], [9.304, 4.615, 6.158], [4.501, 3.447, 11.471], [1.226, 3.705, 5.406], [9.046, 5.812, 9.394], [8.673, 3.773, 11.385], [8.76, 9.914, 6.339], [3.258, 1.998, 5.35], [0.261, 10.292, 9.574], [7.213, 10.017, 10.706], [5.82, 2.228, 9.563], [8.755, 4.97, 12.486], [0.351, 0.66, 12.876], [2.073, 2.758, 8.273], [-0.182, 2.15, 19.506], [1.553, 9.082, 21.452], [6.901, 3.802, 18.068], [6.587, 0.034, 19.094], [-0.199, 7.968, 21.737], [8.427, 7.68, 17.449], [-0.216, 7.217, 15.678], [3.062, 8.86, 15.635], [3.658, 4.448, 15.54], [6.817, 5.22, 19.484], [1.552, 2.392, 17.473], [6.893, 10.39, 16.237], [1.681, 1.171, 19.156], [1.54, 6.323, 19.114], [1.355, 10.156, 17.862], [8.552, 0.055, 22.84], [6.8, 4.153, 23.266], [3.299, 4.152, 23.274], [-0.2, 7.68, 19.502], [6.803, 1.347, 23.215], [-0.197, 9.407, 23.264], [3.316, 7.721, 19.587], [8.483, 2.426, 17.694], [3.481, 5.322, 18.982], [8.551, 9.082, 21.451], [6.8, 9.404, 23.266], [3.301, 6.595, 23.216], [1.553, 5.302, 22.842], [8.548, 1.305, 21.256], [1.553, 0.052, 22.843], [-0.202, 6.596, 23.209], [6.784, 2.478, 19.646], [-0.203, 1.348, 23.213], [8.408, 1.12, 19.201], [8.602, 6.426, 19.133], [3.301, 10.389, 19.57], [5.051, 0.053, 22.842], [1.554, 3.833, 21.451], [6.8, 2.717, 21.74], [4.178, 0.328, 17.372], [5.047, 3.834, 21.453], [1.553, 1.306, 21.26], [3.302, 9.403, 23.27], [-0.174, 3.747, 17.739], [5.046, 6.556, 21.26], [1.65, 7.67, 17.599], [5.049, 9.084, 21.45], [5.674, 5.326, 17.258], [8.551, 6.555, 21.256], [6.8, 7.968, 21.74], [5.05, 5.302, 22.844], [-0.188, 8.738, 17.165], [5.101, 2.694, 17.705], [6.975, 9.07, 17.753], [1.415, 5.019, 17.482], [3.226, 9.045, 17.903], [-0.196, 4.154, 23.266], [1.552, 6.556, 21.259], [3.305, 1.346, 23.218], [3.232, 2.491, 19.574], [6.802, 6.594, 23.21], [5.639, 4.724, 15.39], [5.144, 6.497, 19.078], [8.552, 3.831, 21.451], [3.301, 7.966, 21.741], [-0.197, 2.717, 21.739], [8.552, 5.302, 22.839], [-1.516, 10.039, 18.204], [4.868, 1.171, 19.162], [6.899, 7.777, 19.586], [3.3, 2.715, 21.743], [5.05, 1.308, 21.258], [1.55, 6.869, 13.285], [7.037, 5.877, 14.736], [8.707, 1.434, 15.442], [1.894, 0.798, 15.593], [3.227, 3.809, 17.566], [8.424, 7.562, 13.045], [8.533, 5.032, 17.526], [5.409, 1.328, 15.972], [-0.543, 3.784, 15.748], [10.428, 8.608, 13.564], [4.079, 9.537, 13.949], [-1.556, 5.665, 15.424], [5.125, 8.088, 17.704], [-0.223, 10.009, 15.646], [4.052, 1.032, 14.518], [6.656, 3.07, 15.652], [5.881, 9.338, 13.05], [2.117, 6.408, 15.506]]}, "run_times": ["melt and quench of 2 cells with the learned potential PET-MAD, 64 runs (162 atoms): 3,182 to 5,678 s each on 4 vCPUs (AMD EPYC, Intel Xeon).", "r²SCAN relaxation, 128 runs (162 atoms): 132 to 921 s each on 16 vCPUs (AMD EPYC, Intel Xeon).", "HSE06 single point, 4 runs (162 atoms): 503 to 770 s each on 16 vCPUs (AMD EPYC)."]}